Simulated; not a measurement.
{"formula": "La4CoO8", "space_group": "Cmmm", "property": "refractive index and optical absorption", "method": {"name": "r²SCAN+U by independent particles, moved to HSE06's gap, without excitons, local fields, phonons or spin–orbit coupling", "program": "dft", "known_error": "We have no test on magnets, and in our tests on 54 other crystals with direct gaps over 1.2 eV, it missed the refractive index measured below the gap by 3% on average."}, "notes": ["In a magnet one shift for all transitions is crude, and those within an ion's own shell, which colour many such crystals, are missing. r²SCAN+U misplaces the f levels of La, so the transitions from or to them are unreliable.", "The onsets share the error of HSE06's gap. In our tests on 44 magnetic insulators of 3d metals, HSE06 missed the measured gap, mostly an edge of absorption, by 0.7 eV on average, and was usually too wide.", "Coordinates of k are in the reciprocal axes of the conventional cell.", "The remaining notes are on the crystal's structure and ground state.", "In our tests on oxides, the gap in r²SCAN with a U missed measured ones by 0.5 eV on average, and was about as often too wide as too narrow.", "r²SCAN+U can choose the wrong magnetic order, or give one to a crystal that really has none."], "caution": "The crystal's structure or ground state is in some doubt; see the notes after the results.", "values": {"refractive_index_at_long_wavelengths": 2.25, "electronic_permittivity": 5.08, "refractive_index_at_589_nm": 2.37, "refractive_index_at_589_nm_by_polarisation": {"along a": 2.34, "along b": 2.44, "along c": 2.33}, "birefringence_at_long_wavelengths": 0.084, "birefringence_at_589_nm": 0.108, "abbe_number": null, "onset_of_direct_absorption_at_1_per_μm_eV": 2.66, "onset_above_band_gap_eV": 0.27, "onset_of_direct_absorption_at_10_per_μm_eV": 3.2, "direct_absorption_at_589_nm_per_μm": 0, "efficiency_of_an_ideal_solar_cell_0.5_μm_thick_by_direct_absorption_percent": 8.8}, "structure": {"cell": {"a": 5.286, "b": 12.746, "c": 5.322}, "sites": [["La", "4i", 0, 0.3662, 0], ["La", "4j", 0, 0.1344, 0.5], ["Co", "2a", 0, 0, 0], ["O", "4i", 0, 0.1601, 0], ["O", "4j", 0, 0.3123, 0.5], ["O", "8o", 0.247, 0, 0.2375]], "relaxed_in": "r²SCAN+U (U = 2.3 eV on Co)", "starting_structure": "a calculated one from the Materials Project"}, "ground_state": {"method": "r²SCAN+U", "program": "dft", "energy_above_hull_meV_per_atom": 66, "magnetic_order": "ferromagnetic", "kind_of_order_is_decided_in_this_method": false}, "notes_on_the_results": {"notes": ["Every transition is moved up by 1.24 eV, which makes the least direct gap 2.51 eV, as in HSE06. The band gap in HSE06 is 2.39 eV, and without phonons nothing is absorbed between the two.", "The transition across r²SCAN+U's least direct gap, at the zone-boundary point k = (0, 0, 0.5), is forbidden or nearly so: its Kane energy 2|p|²/m is under 0.01 eV. The first transition at that point whose mean Kane energy is 1 eV or more lies 2.27 eV higher.", "Some polarisation reaches 1 per μm at 2.59 eV, and at 2.82 eV all of them do, a spread of 0.22 eV. By axis, it is first reached at 2.82 eV along a, 2.59 eV along b and 2.81 eV along c.", "Up to 10 eV, the mean ε₂, smoothed by 0.1 eV, has peaks of 2.6 at 3.4 eV, 3.2 at 4.8 eV and 5.1 at 7.7 eV.", "The mean index rises by 0.1461 from 656 to 486 nm, for an Abbe number of 9.4, which doesn't count, since the crystal absorbs at or near those wavelengths.", "Sunlight (AM1.5G) offers 7.7 mA/cm² above the band gap of 2.39 eV, of which a film 500 nm thick on a mirror, with no reflection at its front, absorbs 4.6 by direct transitions. With only the radiative loss of a perfect absorber with that gap, a film's efficiency would be 8.8%.", "The remaining notes are on the crystal's structure and ground state.", "The magnetic order is undecided, since the lowest states are too close to rank with confidence."]}, "run_times": {"this_property": ["HSE06 single point with band energies (13 atoms, 36 k-points, bands at 3 k-points, spin-polarised): 29 s on 16 vCPUs (AMD EPYC).", "r²SCAN+U single point with independent-particle optics (13 atoms, 240 k-points, 120-point k-mesh for the optics, 148 bands, k·p interpolation between the k-points, spin-polarised): 48 s on 16 vCPUs (AMD EPYC).", "r²SCAN+U single point with independent-particle optics (13 atoms, 240 k-points, 1 k-point for the optics, 71 empty bands, spin-polarised): 28 s on 16 vCPUs (AMD EPYC).", "Together these used 28 vCPU-minutes."]}}